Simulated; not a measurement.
{"formula": "Ga2ZrCl6", "space_group": "P2_1/c", "property": "band gap", "method": {"name": "HSE06, without phonons or spin–orbit coupling, but for the values that name the coupling", "program": "dft", "known_error": "In our tests on 31 oxides and halides of Zn, Cd, Ga, In, Ge, Sn or Sb, HSE06's gap was nearly always narrower than the measured one, by 0.55 eV on average."}, "caution": "The crystal's structure or ground state is in some doubt; see the notes after the results.", "values": {"band_gap_eV": 3.43, "gap_type": "direct", "valence_top_at": "Γ", "conduction_bottom_at": "Γ", "least_direct_gap_eV": 3.43, "band_gap_with_spin_orbit_eV": 3.43}, "structure": {"cell": {"a": 6.769, "b": 7.345, "c": 11.56, "beta": 123.8}, "sites": [["Ga", "4e", 0.2922, 0.0976, 0.7724], ["Zr", "2a", 0, 0, 0], ["Cl", "4e", 0.148, 0.0234, 0.2492], ["Cl", "4e", 0.2301, 0.7173, 0.0499], ["Cl", "4e", 0.3446, 0.1805, 0.0419]], "relaxed_in": "r²SCAN+rVV10", "starting_structure": "a calculated one from the Alexandria database"}, "ground_state": {"method": "r²SCAN+rVV10", "program": "dft", "energy_above_hull_meV_per_atom": 44, "band_gap_eV": 2.79, "magnetic_order": "none"}, "notes_on_the_results": {"notes": ["Spin–orbit coupling doesn't change the gap in r²SCAN on this structure, and so is taken not to change HSE06's.", "The remaining notes are on the crystal's structure and ground state.", "The crystal's relaxation moved far from the starting structure."]}, "run_times": {"this_property": ["HSE06 single point with band energies (18 atoms, 24 k-points, bands at 6 k-points): 17 s on 32 vCPUs (AMD EPYC).", "r²SCAN single point (18 atoms, 24 k-points): 7 s on 4 vCPUs (AMD EPYC).", "r²SCAN single point (18 atoms, 90 k-points): 10 s on 16 vCPUs (Intel Xeon).", "r²SCAN single point with band energies (18 atoms, 24 k-points, bands at 69 k-points): 18 s on 16 vCPUs (Intel Xeon).", "r²SCAN single point with band energies (18 atoms, 24 k-points, bands at 15 k-points): 13 s on 4 vCPUs (AMD EPYC).", "r²SCAN+SOC single point with band energies (18 atoms, 24 k-points, with a search for the band edges over many further k-points): 30 s on 16 vCPUs (AMD EPYC).", "Together these used 26 vCPU-minutes.", "Of these, the runs added for a study of the band edges with spin–orbit coupling (methods run: r²SCAN, r²SCAN+SOC) used 17 vCPU-minutes.", "A calculation may also rest on runs that weren't added for it."]}}